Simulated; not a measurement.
{"formula": "BaSO4", "space_group": "Pnma", "property": "the formation energy and the cohesive energy", "method": {"name": "the RPA on formation and cohesion, starting from the crystal as relaxed in r²SCAN", "program": "VASP 6.6.1", "as_run": ["VASP calculated the energy by the RPA, with exact exchange, on r²SCAN's orbitals, for the structure that r²SCAN relaxed, and moved no atom."], "by_quantity": ["formation energy, cohesive energy: RPA"], "in_general": "Exact exchange plus correlation in the random-phase approximation (RPA), on r²SCAN's orbitals, for the relaxed crystal, its elements and most free atoms, without vibrations. It takes metals and magnets. In our tests it missed 41 measured formation enthalpies by 0.05 eV per atom on average, and r²SCAN by 0.07. Twelve light insulators' cohesive energies were 0.1 to 0.4 eV per atom below the measurements in Goldzak et al. (2022). VASP gives the exchange and correlation energies. In a second check, our DFT code repeats them for the crystal and most elements, but no free atom. Our own scripts combine and extrapolate runs with several cutoffs, k-meshes, boxes and frozen cores.", "caveats": ["In our tests the RPA bound most nonmagnetic oxides and fluorides too weakly, usually by under 0.1 eV per atom, and at worst by about 0.2.", "The error is judged from the changes with the k-mesh and from tests against a second program. The cohesive energy's error also has an allowance for the free atoms, which is largest, and partly a guess, for an open d shell. Both errors leave out the RPA's own error.", "The RPA's orbitals, r²SCAN's and not PBEsol's, were chosen here partly because they matched measured energies and volumes slightly better, in tests that may have included this crystal."]}, "notes": ["VASP calculated the energy by the RPA, with exact exchange, on r²SCAN's orbitals, for the structure that r²SCAN relaxed, and moved no atom.", "The error is judged from the changes with the k-mesh and from tests against a second program. The cohesive energy's error also has an allowance for the free atoms, which is largest, and partly a guess, for an open d shell. Both errors leave out the RPA's own error. Between two forms of one formula the elements cancel, which usually leaves an error of 0.01 to 0.025 eV per atom. The calculations went as far as 12 k-points for BaSO₄."], "structure": {"cell": {"a": 8.906, "b": 5.453, "c": 7.176}, "sites": [["Ba", "4c", 0.1846, 0.25, 0.1577], ["S", "4c", 0.0635, 0.25, 0.6906], ["O", "4c", 0.1852, 0.25, 0.5503], ["O", "4c", 0.4136, 0.25, 0.8942], ["O", "8d", 0.0807, 0.029, 0.8115]], "relaxed_in": "r²SCAN", "starting_structure": "a measured one from the Crystallography Open Database"}, "values": {"formation_energy_by_the_RPA_in_eV_per_atom": -2.44, "cohesive_energy_by_the_RPA_in_eV_per_atom": 4.83}, "notes_on_the_results": {"notes": ["Formation energy by the RPA: −2.44 ± 0.03 eV per atom, from bcc Ba (space group Im-3m), orthorhombic S₈ (space group Fddd) and O₂ molecules, whose energies were found beforehand. That form of S is over our size limit for this set-up of the RPA, so its energy is taken as that of rhombohedral S₆ (space group R-3), less the 40 meV per atom by which r²SCAN+rVV10 puts that above it. Solid Ba and S are as r²SCAN+rVV10 relaxed them.", "r²SCAN itself gives a formation energy of −2.453 eV per atom. In our tests the RPA bound most nonmagnetic oxides and fluorides too weakly, usually by under 0.1 eV per atom, and at worst by about 0.2.", "Cohesive energy by the RPA: 4.83 ± 0.05 eV per atom, from free atoms, without zero-point motion. For comparison, it gives 1.80 for bcc Ba, 2.73 for orthorhombic S₈ and 2.46 for O₂ molecules, in eV per atom.", "r²SCAN itself gives a cohesive energy of 5.18 eV per atom. On the same structure as the RPA, exact exchange alone gives 2.9 eV per atom."], "on_the_method": {"uncertainty_of_the_calculation": {"formation energy": "0.03 eV per atom", "cohesive energy": "0.05 eV per atom"}}}, "run_times": {"this_calculation": ["Choice of k-meshes: 1 s on 4 vCPUs (Intel Xeon).", "VASP, r²SCAN ground state, 4 runs (24 atoms): from 50 s (2 k-points) to 9.7 min (6×6×6 k-mesh) on 16 vCPUs, summing to 13 min.", "VASP, RPA@r²SCAN total energy with its ground state (24 atoms, 2 k-points, 540 eV cutoff, all bands, 360 eV response cutoff): 2.5 h on 32 vCPUs (Intel Xeon).", "VASP, RPA@r²SCAN total energy at reduced cutoffs with its ground state (24 atoms, 2 k-points, 400 eV cutoff, bands to 220 eV, 150 eV response cutoff): 8.4 min on 16 vCPUs (Intel Xeon).", "VASP, RPA@r²SCAN total energy at reduced cutoffs with its ground state, 2 runs (24 atoms, 400 eV cutoff, bands to 220 eV, 150 eV response cutoff): 25 min (6 k-points) and 41 min (12 k-points) on 32 vCPUs (AMD EPYC).", "Together these used 120 vCPU-hours."]}}